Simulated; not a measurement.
{"formula": "K2S3O6", "space_group": "Pnma", "property": "band gap", "method": {"name": "HSE06, without phonons or spin–orbit coupling, but for the values that name the coupling", "program": "dft", "known_error": "In our tests on crystals other than halides to which it gave 4 to 6 eV, HSE06 missed 14 measured band gaps by 0.4 eV on average, nearly always too narrow, and 28 edges of absorption by as much, either way."}, "caution": "The crystal's structure or ground state is in some doubt; see the notes after the results.", "structure": {"cell": {"a": 9.819, "b": 5.726, "c": 13.688}, "sites": [["K", "4c", 0.1322, 0.25, 0.0906], ["K", "4c", 0.1766, 0.25, 0.7607], ["S", "4c", 0.0313, 0.25, 0.3216], ["S", "4c", 0.0929, 0.25, 0.4699], ["S", "4c", 0.3053, 0.25, 0.4697], ["O", "4c", 0.3255, 0.25, 0.5757], ["O", "4c", 0.3838, 0.25, 0.1651], ["O", "8d", 0.0828, 0.0375, 0.2761], ["O", "8d", 0.1445, 0.5381, 0.9227]], "relaxed_in": "r²SCAN", "starting_structure": "a measured one from the Crystallography Open Database"}, "values": {"band_gap_eV": 5.07, "gap_type": "direct", "valence_top_at": "Γ", "conduction_bottom_at": "Γ", "least_direct_gap_eV": 5.07, "band_gap_with_spin_orbit_eV": 5.07}, "ground_state": {"method": "r²SCAN", "program": "dft", "energy_above_hull_meV_per_atom": 41, "band_gap_eV": 4.05, "magnetic_order": "none"}, "notes_on_the_results": {"notes": ["Spin–orbit coupling doesn't change the gap in r²SCAN on this structure, and so is taken not to change HSE06's.", "The remaining notes are on the crystal's structure and ground state.", "The crystal's relaxation moved far from the starting structure."]}, "run_times": {"this_property": ["HSE06 single point with band energies (44 atoms, 8 k-points, bands at 4 k-points): 38 s on 32 vCPUs (AMD EPYC).", "r²SCAN+SOC single point with band energies (44 atoms, 16 k-points, with a search for the band edges over many further k-points): 37 s on 16 vCPUs (AMD EPYC).", "Together these used 30 vCPU-minutes.", "Of these, the runs added for a study of the band edges with spin–orbit coupling (methods run: r²SCAN+SOC) used 9.9 vCPU-minutes.", "A calculation may also rest on runs that weren't added for it."]}}